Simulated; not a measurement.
{"formula": "Ni2GaGe2", "space_group": "Pmmn", "property": "orbital make-up of the electronic states", "method": {"name": "r²SCAN, with Löwdin's projections of the states", "program": "our DFT code", "known_error": "In our tests on 61 crystals, our DFT code and VASP agreed within 0.05 eV on a centre and 1 point on a share nine times in ten, but another choice of orbitals often changes a share by 10 to 60% of itself, and typically moves a centre by 0.1 eV, or by 0.3 for an early metal's d and 0.7 for a metal's p."}, "notes": ["Our DFT code projects the states on free atoms' orbitals, made orthogonal by Löwdin's method, and our own script averages over energy, so counts and shares are approximate.", "A shell's centre is the mean energy of the middle 80% of its filled states, over all its element's atoms, and its marks are the means around their 10% and 90% points. Its count includes its share of the bonds, so a formally empty shell has one too.", "Energies are from the Fermi level, and states are counted down to −12 eV, or −17 for Ga 4s, Ga 4p, Ge 4s and Ge 4p. A shell may have gaps between its marks, so its centre is a mean and needn't be a level. Weight in a distant band can pull a mark far out, and the centre too.", "Densities of states are of both spins, and are converged to about 5%, except beside narrow peaks and in dips. Those at the Fermi level are averaged over about 0.1 eV, so beside a steep edge they take in its tail.", "The rest of the states lies in shells that aren't named, such as most elements' outer s, or in no orbital, as between the atoms. Most metals' empty p shells aren't projected on, so their neighbours' counts and shares take in part of that weight."], "structure": {"origin_choice": 2, "cell": {"a": 4.045, "b": 4.116, "c": 8.364}, "sites": [["Ni", "2a", 0.25, 0.25, 0.0046], ["Ni", "2a", 0.25, 0.25, 0.338], ["Ga", "2b", 0.25, 0.75, 0.1754], ["Ge", "2b", 0.25, 0.75, 0.4961], ["Ge", "2b", 0.25, 0.75, 0.8304]], "relaxed_in": "r²SCAN", "starting_structure": "a calculated one from the Alexandria database"}, "values": {"filled_shells": {"Ni 3d": {"electrons_per_atom": 8.9, "centre_eV": -2.64, "lower_mark_eV": -4.5, "upper_mark_eV": -1.3}, "Ga 4s": {"electrons_per_atom": 1.2, "centre_eV": -7.69, "lower_mark_eV": -11.4, "upper_mark_eV": -3.1}, "Ga 4p": {"electrons_per_atom": 2.2, "centre_eV": -5.18, "lower_mark_eV": -11.1, "upper_mark_eV": -1.4}, "Ge 4s": {"electrons_per_atom": 1.4, "centre_eV": -9.4, "lower_mark_eV": -12.3, "upper_mark_eV": -3.5}, "Ge 4p": {"electrons_per_atom": 2.8, "centre_eV": -4.66, "lower_mark_eV": -9.2, "upper_mark_eV": -1.3}}, "states_at_the_fermi_level_per_eV_per_atom": 0.29, "mean_states_per_eV_per_atom_in_ranges_from_the_fermi_level": {"−1.5 to 0 eV": 0.46, "−0.3 to 0 eV": 0.26, "0 to 0.3 eV": 0.33, "0 to 1.5 eV": 0.36}, "shares_at_the_fermi_level_percent": {"Ni 3d": 44, "Ge 4p": 25, "Ge 4s": 12, "Ga 4p": 9, "Ga 4s": 5, "the rest": 5}, "states_at_the_fermi_level_per_eV_per_atom_of_its_element": {"Ni 3d": 0.32, "Ga 4s": 0.076, "Ga 4p": 0.13, "Ge 4s": 0.085, "Ge 4p": 0.18}}, "ground_state": {"method": "r²SCAN", "program": "our DFT code", "energy_above_hull_meV_per_atom": 100, "magnetic_order": "none"}, "notes_on_the_results": {"notes": ["Within 1.5 eV of the Fermi level the density of states, per eV and atom and averaged over about 0.1 eV, is highest (0.79) at the lower end of that range. Within 1.5 eV of the Fermi level it is lowest (0.26) at −0.15 eV."]}, "run_times": {"this_property": ["Our DFT code, r²SCAN single point with density of states (10 atoms, 405 k-points, 2,048-point k-mesh for the density of states): 20 s on 16 vCPUs (AMD EPYC)."]}}